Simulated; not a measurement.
{"formula": "Eu3Ga5", "space_group": "Cmcm", "property": "Bader charges", "method": {"name": "r²SCAN, with Bader's analysis of the density", "program": "our DFT code", "known_error": "In our tests on over 100 crystals, our DFT code's and VASP's mean charges of an element differed by 0.01 e in the median, and by about 0.3 e at most, in perchlorates, where our DFT code's match a calculation with all the electrons."}, "notes": ["Sites are numbered by element in the order of the structure's list, and are given only where an element's atoms differ by 0.05 e or more.", "A Bader charge is not an oxidation state: in a salt it's usually smaller, and in an alloy it also counts how the atoms share the space.", "Our own script averages the atoms' charges, and gives any maximum of the density on a bond between two like atoms of a non-metal or metalloid to those atoms.", "Electrons between the atoms, as in an electride, count as an atom's unless the density has a maximum there.", "The remaining notes are on the crystal's structure and ground state.", "A measured crystal that otherwise matches it is reported with a distortion to a lower symmetry, which the calculated one lacks.", "r²SCAN puts Eu's filled 4f levels too high, which narrows the gap of a compound of divalent Eu or closes it, and its volume can be 5% too small.", "r²SCAN can choose the wrong magnetic order in a metal."], "values": {"mean_charges_e": {"Eu": 1.19, "Ga": -0.71}, "charges_of_unlike_sites_e": {"Ga1": -1.14, "Ga2": -0.58, "Ga3": -0.63}, "mean_basin_volumes_Å3": {"Eu": 21.8, "Ga": 24.1}}, "structure": {"cell": {"a": 4.549, "b": 10.853, "c": 15.083}, "sites": [["Eu", "4c", 0, 0.1217, 0.25], ["Eu", "8f", 0, 0.4085, 0.1096], ["Ga", "4c", 0, 0.8262, 0.25], ["Ga", "8f", 0, 0.1162, 0.0328], ["Ga", "8f", 0, 0.2944, 0.5976]], "relaxed_in": "r²SCAN", "starting_structure": "a measured one from the Crystallography Open Database"}, "ground_state": {"method": "r²SCAN", "program": "our DFT code", "energy_above_hull_meV_per_atom": 0, "magnetic_order": "antiferromagnetic"}, "notes_on_the_results": {"notes": ["The remaining notes are on the crystal's structure and ground state.", "The crystal's relaxation began in space group Amm2 with 16 atoms in the primitive cell, and ended within 0.03 Å of the higher symmetry of space group Cmcm."]}, "run_times": {"this_property": ["Our DFT code, r²SCAN single point with Bader charges (32 atoms, 144 k-points, spin-polarised): 2.7 min on 16 vCPUs (AMD EPYC)."]}}